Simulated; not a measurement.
{"formula": "Ni2Cu3", "space_group": "R-3m", "property": "magnetic ordering temperature, exchange couplings and magnons", "method": {"name": "r²SCAN linear response, with a classical Monte Carlo", "program": "The DFT code and UppASD 6.0.2"}, "notes": ["The spins are turned slightly, with all the electrons free to relax, and the energy is mapped on E = −Σ J e·e over pairs of unit vectors, so a positive J favours parallel spins.", "The model leaves out anisotropy, which can hold a collinear order against a small gain.", "The Curie–Weiss temperature is much rougher than an ordering temperature, and can have the wrong sign where couplings compete.", "A coupling's neighbours are the number of such pairs that an atom of its first site has, on average."], "caution": "Some of these results are doubtful; see the notes after them.", "structure": {"cell": {"a": 2.489, "c": 30.677}, "sites": [["Ni", "6c", 0, 0, 0.3998], ["Cu", "3a", 0, 0, 0], ["Cu", "6c", 0, 0, 0.2006]], "relaxed_in": "r²SCAN", "starting_structure": "a calculated one from the Alexandria database"}, "values": {"curie_temperature_K": null, "mean_field_temperature_K": null, "curie_weiss_temperature_K": 163, "model_keeps_the_order": false, "magnon_bandwidth_meV": null, "mean_spins_with_what_they_induce_μB": {"Ni": 0.35}, "chief_couplings": [{"pair": "Ni–Ni", "distance_Å": 2.49, "neighbours": 6, "J_meV": 5.81}, {"pair": "Ni–Ni", "distance_Å": 4.31, "neighbours": 6, "J_meV": 2.18}, {"pair": "Ni–Ni", "distance_Å": 4.31, "neighbours": 3, "J_meV": -0.21}, {"pair": "Ni–Ni", "distance_Å": 4.98, "neighbours": 6, "J_meV": -1.57}, {"pair": "Ni–Ni", "distance_Å": 4.98, "neighbours": 3, "J_meV": -0.2}, {"pair": "Ni–Ni", "distance_Å": 6.59, "neighbours": 12, "J_meV": 0.81}, {"pair": "Ni–Ni", "distance_Å": 6.59, "neighbours": 6, "J_meV": 0.16}, {"pair": "Ni–Ni", "distance_Å": 7.47, "neighbours": 6, "J_meV": -1.1}, {"pair": "Ni–Ni", "distance_Å": 7.47, "neighbours": 6, "J_meV": 0.01}, {"pair": "Ni–Ni", "distance_Å": 11.4, "neighbours": 12, "J_meV": -0.47}, {"pair": "Ni–Ni", "distance_Å": 11.46, "neighbours": 12, "J_meV": 0.16}, {"pair": "Ni–Ni", "distance_Å": 12.45, "neighbours": 6, "J_meV": 0.48}, {"pair": "Ni–Ni", "distance_Å": 12.45, "neighbours": 6, "J_meV": 0.05}]}, "ground_state": {"method": "r²SCAN", "program": "dft", "energy_above_hull_meV_per_atom": 29, "magnetic_order": "ferromagnetic", "kind_of_order_is_decided_in_this_method": false}, "notes_on_the_results": {"notes": ["In this calculation it is a metal.", "All of one atom's couplings add up to: Ni +42.1 meV. The model fades them out between 12 and 24 Å, and each sum is of the faded ones, though the chief couplings are given whole.", "Cooled in UppASD, the model ends in another collinear order, 0.73 meV per spin below this order. That gain is 3.3% of the cooled state's energy. In that state the Ni–Ni pairs at 4.31 Å that are parallel in this order have a mean cosine of +0.33, and the Ni–Ni pairs at 6.59 Å that are parallel in this order have a mean cosine of +0.33.", "In a classical Monte Carlo (UppASD) the cooled state orders at 107 K, against 169 K in mean field. Since that state isn't the collinear order that was calculated, neither of its temperatures is given as a value. Couplings from small turns may not hold so far from the calculated order, so they suggest only that turning some spins would lower it. In one direction its order has next to no stiffness, since its layers or chains are hardly coupled or since couplings cancel, and a lone layer or chain of such spins never quite orders. So the Monte Carlo's figure is only an estimate: the temperature at which the order spreads across the finite sample that was simulated, or across one of its layers. Whether and where the real crystal orders would depend on its anisotropy and on quantum fluctuations, which are left out.", "The response is on a k-mesh of 1,600 points, with a smearing of 0.1 eV.", "A metal's distant couplings converge slowly. In our test on 142 metals of up to 16 atoms, by the force theorem, a k-mesh 1.5 times as fine, with the couplings faded out by 36 Å, changed the mean-field temperature by a median 1%. It changed those stiffnesses and magnon speeds that we would give as values by a median 3%, and one in ten by over 14%, and it reversed the order's stability against small turns in 9 of the metals.", "The remaining notes are on the crystal's structure and ground state.", "The magnetic order is undecided, since the lowest states are too close to rank with confidence. DFT often gives a metal weak moments that the real one lacks, so this one's may not be real."]}, "run_times": {"this_property": ["r²SCAN single point (5 atoms, 289 k-points, spin-polarised, light settings): 8 s on 4 vCPUs (Intel Xeon).", "r²SCAN single point with exchange couplings (5 atoms, 1,600 k-points, spin-polarised): 6.5 min on 4 vCPUs (Intel Xeon).", "UppASD, classical Heisenberg Monte Carlo temperature scan with the model's ground state (2 spins and 2,119 couplings per cell, supercells of some thousands of spins): 15 min on 4 vCPUs (AMD EPYC).", "Together these used 88 vCPU-minutes."]}}